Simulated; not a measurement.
{"formula": "Ga2AlCrSe6", "space_group": "C2/c", "property": "relaxed structure and formation energy", "method": {"name": "r²SCAN", "program": "dft", "known_error": "On compounds other than oxides and halides in our tests, it missed measured formation enthalpies by 0.06 eV per atom and volumes by 1.6% on average. Its competing phases and elements may have used any of our builds. Put on one zero, their energies agreed within 0.13 meV per atom in nine of ten, but about one magnetic run in fifty ended in another state."}, "notes": ["A learned potential took the relaxation's first steps, and DFT finished it. No distortion of lower symmetry was looked for, except any that an order of spins or orbitals brings, so the crystal may be unstable against one.", "The hull is built from a list of measured and predicted phases of these elements, in the same method. Most of those were relaxed by a learned potential and then loosely by DFT, which in a few left the potential's cell as it was.", "In our tests the cohesive energies of 22 transition metals missed by 0.4 eV per atom on average, and a compound carries its elements' errors in proportion.", "A label such as Se1 counts that element's sites, in the structure's order.", "Our list of phases has no other structure of this formula, so none was compared.", "Its gap is called direct or indirect in the zone of the magnetic cell, which is twice as large as the crystal's primitive cell and folds its bands.", "r²SCAN can choose the wrong magnetic order, or give one to a crystal that really has none."], "caution": "Some of these results are doubtful; see the notes after them.", "values": {"formation_energy_eV_per_atom": -0.749, "energy_above_hull_meV_per_atom": 79, "cohesive_energy_eV_per_atom": 3.54, "band_gap_eV": 0.91, "gap_is_direct": false, "least_direct_gap_eV": 1.03, "density_g_per_cm3": 5.16, "volume_Å3_per_atom": 22.26, "magnetic_order": "antiferromagnetic", "kind_of_order_is_decided_in_this_method": true, "net_moment_μB_per_formula_unit": 0.0, "dimensions_of_bonding": 3, "is_polar": false, "nearest_neighbours_Å": {"Ga–Se": 2.38, "Al–Se": 2.52, "Cr–Se": 2.53}, "neighbours": {"Ga": "4 Se (3 at 2.38 and 1 at 2.52 Å) [GaSe₄ tetrahedron, angles 104 to 116°]", "Al": "6 Se (2 at 2.52, 2 at 2.54 and 2 at 2.60 Å) [AlSe₆ octahedron, angles 83 to 96°]", "Cr": "6 Se (2 at 2.53, 2 at 2.56 and 2 at 2.61 Å) [CrSe₆ octahedron, angles 82 to 100°]", "Se1": "1 Ga at 2.52 Å, 2 Cr at 2.56 and 2.61 Å and 1 Al at 2.60 Å", "Se2": "1 Ga at 2.38 Å, 1 Al at 2.52 Å and 1 Cr at 2.53 Å", "Se3": "2 Ga at 2.38 Å and 1 Al at 2.54 Å"}, "shortest_distances_of_other_pairs_Å": {"Al–Cr": 3.79, "Cr–Cr": 3.83, "Ga–Ga": 3.89}, "lowest_mixture_of_other_formulas": [{"formula": "Ga2Se3", "space_group": "Cc", "share_of_atoms": 0.5, "formation_energy_eV_per_atom": -0.704, "structure_is_from": "the Materials Project"}, {"formula": "AlCrSe3", "space_group": "Pnma", "share_of_atoms": 0.5, "formation_energy_eV_per_atom": -0.952, "structure_is_by_analogy": true}], "energy_above_that_mixture_meV_per_atom": 79}, "structure": {"cell": {"a": 12.277, "b": 11.283, "c": 6.539, "beta": 100.63}, "sites": [["Ga", "8f", 0.1814, 0.0936, 0.2971], ["Al", "4e", 0, 0.7589, 0.25], ["Cr", "4e", 0, 0.4116, 0.25], ["Se", "8f", 0.1103, 0.4137, 0.6224], ["Se", "8f", 0.1228, 0.2676, 0.1004], ["Se", "8f", 0.1291, 0.091, 0.6302]], "relaxed_in": "r²SCAN", "before_relaxation": {"source": "a calculated one from the Alexandria database", "space_group": "C2/c", "cell": {"a": 12.386, "b": 11.364, "c": 6.591, "beta": 100.59}, "sites": [["Ga", "8f", 0.1803, 0.094, 0.2954], ["Al", "4e", 0, 0.7573, 0.25], ["Cr", "4e", 0, 0.4119, 0.25], ["Se", "8f", 0.109, 0.4149, 0.621], ["Se", "8f", 0.1229, 0.2702, 0.0991], ["Se", "8f", 0.1311, 0.0937, 0.6328]]}}, "notes_on_the_results": {"notes": ["Through its 4 Se, Ga shares corners with 2 Ga (Ga–Se–Ga 110°), 4 Al and 3 Cr. Through its 6 Se, Al shares edges with 3 Cr, and corners with 8 Ga. Through its 6 Se, Cr shares edges with 3 Al and 2 Cr, and corners with 6 Ga.", "The formation energy is relative to α-Ga, fcc Al, antiferromagnetic bcc Cr and trigonal Se.", "Without a U, the gap in r²SCAN of a compound with moments on an open d shell can be several times too narrow."]}, "run_times": {"relaxation_and_ground_state": ["The learned potential PET-OMat, first guess at the structure, which DFT may not use (20 atoms): 10 s on 4 vCPUs (AMD EPYC).", "r²SCAN single point, 2 runs (20 atoms): 20 s (30 k-points, light settings) and 29 s (24 k-points, spin-polarised) on 4 vCPUs (AMD EPYC).", "r²SCAN single point, 17 runs (spin-polarised): from 10 s (20 atoms, 30 k-points, light settings) to 44 s (40 atoms, 48 k-points) on 16 vCPUs (AMD EPYC), summing to 5.7 min.", "r²SCAN relaxation (20 atoms, 48 k-points, spin-polarised, 6 steps): 27 s on 16 vCPUs (AMD EPYC).", "r²SCAN single point with band energies, 3 runs (40 atoms, 48 k-points, spin-polarised): from 89 s (bands at 17 k-points) to 2.1 min (bands at 67 k-points) on 16 vCPUs (AMD EPYC), summing to 5.3 min.", "Together these used 3.1 vCPU-hours."]}}